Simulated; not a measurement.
{"formula": "La4GaN2", "space_group": "Cmcm", "property": "relaxed structure and formation energy", "method": {"name": "r²SCAN", "program": "dft", "known_error": "On compounds other than oxides and halides in our tests, it missed measured formation enthalpies by 0.06 eV per atom and volumes by 1.6% on average. Its competing phases and elements may have used any of our builds. Put on one zero, their energies agreed within 0.13 meV per atom in nine of ten, but about one magnetic run in fifty ended in another state."}, "notes": ["A learned potential took the relaxation's first steps, and DFT finished it. No distortion of lower symmetry was looked for, except any that an order of spins or orbitals brings, so the crystal may be unstable against one.", "The states at the Fermi level are averaged over about 0.1 eV.", "A label such as La1 counts that element's sites, in the structure's order.", "The formation energy is relative to double hcp La, α-Ga and N₂ molecules.", "Our list of phases has no other structure of this formula, so none was compared."], "structure": {"cell": {"a": 3.851, "b": 12.806, "c": 13.51}, "sites": [["La", "4a", 0, 0, 0], ["La", "4c", 0, 0.4239, 0.25], ["La", "8f", 0, 0.262, 0.6061], ["Ga", "4c", 0, 0.1081, 0.25], ["N", "8f", 0, 0.3619, 0.054]], "relaxed_in": "r²SCAN", "before_relaxation": {"source": "a calculated one from the Alexandria database", "space_group": "Cmcm", "cell": {"a": 3.839, "b": 12.779, "c": 13.474}, "sites": [["La", "4a", 0, 0, 0], ["La", "4c", 0, 0.419, 0.25], ["La", "8f", 0, 0.2639, 0.6054], ["Ga", "4c", 0, 0.103, 0.25], ["N", "8f", 0, 0.3598, 0.0555]]}}, "values": {"formation_energy_eV_per_atom": -1.035, "energy_above_hull_meV_per_atom": 85, "cohesive_energy_eV_per_atom": 5.05, "band_gap_eV": 0.0, "states_at_fermi_level_per_eV_per_atom": 0.63, "unenhanced_sommerfeld_coefficient_mJ_per_K2_per_mol_of_atoms": 1.48, "density_g_per_cm3": 6.51, "volume_Å3_per_atom": 23.79, "magnetic_order": "antiferromagnetic", "kind_of_order_is_decided_in_this_method": true, "net_moment_μB_per_formula_unit": 0.0, "dimensions_of_bonding": 3, "is_polar": false, "nearest_neighbours_Å": {"La–N": 2.51, "La–Ga": 3.04}, "neighbours": {"La1": "4 N at 2.71 Å, 12 La at 3.65 to 4.01 Å and 2 Ga at 3.65 Å", "La2": "2 N at 2.76 Å (147° apart), 2 Ga at 3.04 Å and 10 La (4 at 3.63, 2 at 3.85 and 4 at 4.01 Å)", "La3": "3 N (1 at 2.51 and 2 at 2.59 Å), 2 Ga at 3.20 Å and 10 La at 3.47 to 3.89 Å", "Ga": "8 La (2 at 3.04, 4 at 3.20 and 2 at 3.65 Å)", "N": "6 La at 2.51 to 2.76 Å [NLa₆ octahedron, angles 85 to 96°]"}, "shortest_distances_of_other_pairs_Å": {"Ga–Ga": 3.85}, "lowest_mixture_of_other_formulas": [{"formula": "La3GaN", "space_group": "Pm-3m", "share_of_atoms": 0.714, "formation_energy_eV_per_atom": -0.955, "structure_is_by_analogy": true}, {"formula": "LaN", "space_group": "I4mm", "share_of_atoms": 0.286, "formation_energy_eV_per_atom": -1.531, "structure_is_from": "our own calculations"}], "energy_above_that_mixture_meV_per_atom": 85}, "notes_on_the_results": {"notes": ["The hull is built from a list of measured and predicted phases of these elements, in the same method. Most of those were relaxed by a learned potential and then loosely by DFT, which in a few left the potential's cell as it was. Unlike the crystal, the competing phases and elements weren't searched for opposed orders of spins that no one atom holds, which could lower some of them.", "Through its 4 N, La1 shares edges with 4 La, and corners with 12 La (La–N–La 94 to 177°). Through its 2 N, La2 shares corners with 10 La (La–N–La 85 to 166°). Through its 3 N, La3 shares edges with 3 La, and corners with 9 La (La–N–La 85 to 177°). That count leaves out Ga.", "The LaN in the mixture lies 12 meV per atom below a measured form, which is in space group Fm-3m (COD 1537959).", "Each spin is spread over several atoms or lies between them. The spin density's absolute value adds up to 0.80 μB per formula unit, and the moments within atomic spheres, without their signs, to 0.11. The state that counts as parallel spins has a net moment of 0.90 μB per formula unit. DFT often gives a metal weak moments that the real one lacks, so this one's may not be real.", "Another opposed order of its spins, which wasn't relaxed, may lie as low, and would have somewhat different moments and bands."]}, "run_times": {"relaxation_and_ground_state": ["The learned potential PET-MAD, first guess at the structure, which DFT may not use (14 atoms): 12 s on 4 vCPUs (AMD EPYC).", "r²SCAN single point, 5 runs (14 atoms): from 28 s (96 k-points, light settings) to 85 s (96 k-points, spin-polarised, light settings) on 4 vCPUs (Intel Xeon), summing to 4.7 min.", "r²SCAN single point, 6 runs: from 14 s (14 atoms, 324 k-points) to 33 s (14 atoms, 324 k-points, spin-polarised) on 16 vCPUs, summing to 2.4 min.", "r²SCAN relaxation, 2 runs (14 atoms, 180 k-points): 26 s (6 steps) and 88 s (spin-polarised, 7 steps) on 16 vCPUs (Intel Xeon).", "r²SCAN single point, 17 runs (spin-polarised, light settings): from 31 s (14 atoms, 48 k-points) to 9.4 min (28 atoms, 48 k-points) on 4 vCPUs (Intel Xeon), summing to 41 min.", "r²SCAN single point, 8 runs (28 atoms, spin-polarised): from 2.6 min (324 k-points) to 13 min (162 k-points) on 16 vCPUs (Intel Xeon), summing to 50 min.", "r²SCAN relaxation (28 atoms, 60 k-points, spin-polarised, 5 steps): 66 s on 16 vCPUs (Intel Xeon).", "r²SCAN single point with band energies (28 atoms, 160 k-points, bands at 106 k-points, spin-polarised): 4.2 min on 16 vCPUs (Intel Xeon).", "Together these used 19 vCPU-hours."]}}